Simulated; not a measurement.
{"film": "amorphous InGaZnO₄ of low density (5.24 g/cm³)", "defect": "one added H", "method": "Plane-wave PAW DFT in VASP 6.6.1, with the potentials In_d, Ga_d_GW, Zn, O and H, at 450 eV, in a periodic amorphous cell of about 72 metal atoms, made self-consistent at the one k-point (¼, ¼, ¼). Each run begins with a rough one in PBEsol, which in a charged cell gives a BRMIX warning, as it starts from neutral atoms. Every run is a single point at a structure that r²SCAN relaxed in our DFT code, in a cell that a learned potential had quenched. A defect's structure is a minimum from a search about one site. It needn't be the lowest there, nor its charge the stable one. The cell has one defect for about 100 O, and a uniform background cancels any charge. Its O are matched to the perfect film's by the least movement, which also names any vacant site, and a distance from the defect is from the nearest of that site and its H. r²SCAN and LAK are meta-GGAs, and HSE06 is a screened hybrid. A shift is a core electron's binding energy, as XPS sees it, less its element's mean in the perfect cell. An initial-state shift has no hole, and is that of the depth of r²SCAN's 1s level, for the metals too. A shift with the hole comes from the cost in total energy of taking an electron from one atom's O 1s, In 3d, Ga 2p or Zn 2p shell and out of the cell, while the valence electrons relax, without spin, and the atoms and the other core electrons are held. That cost less the 1s level's depth is set against its mean over eight O, or two atoms of that metal, drawn at random from the perfect cell, and the difference is added to the initial-state shift. A defect's cell is aligned with the perfect one on the levels of the half of the atoms that lie furthest from the defect. The atoms described are any hydroxyl's O, the nearest metal to any H on metal and, where electrons are trapped, the nearby metal or pair of metals whose spheres gain most s electrons in r²SCAN. Beside an H, those must also match the metals that hold the electrons in our DFT code. If that leaves no O or no metal, the most changed one is added, which is that within 4 Å whose 1s level the defect moves most, up or down. In, Ga and Zn count as bonded to O within 2.65, 2.35 and 2.5 Å, and to H within 2.45, 2.2 and 2.25, and H to O within 1.3.", "film's_making": "The film is modelled by 8 cubic, periodic and stoichiometric cells of 168 atoms, with no surface and no hydrogen of their own. A learned potential cooled each from a melt, at 10 K/ps from 1,900 to 700 K, in a swollen box that it then released, which left it less dense, with wider voids. r²SCAN relaxed the cells to zero pressure, though a cube keeps a shear stress of about 1 GPa, and aged them: it put a vacancy (neutral, and +2) or a proton at each O, or a hydride beside each metal atom, relaxed, undid that and relaxed again, and kept any form that was over 0.04 eV lower with no O–O or metal–metal bond. A wider search can still find lower ones. A sputtered or ALD film isn't made so, and its structure may differ.", "known_errors": "An initial-state shift can have the wrong sign beside a defect: in our first 450 or so defects, r²SCAN's hole added 0.4 to 1.0 eV at a hydroxyl, and took 0.3 to 1.0 eV from a metal with trapped electrons, 0.2 ± 0.1 from a hydride's metal and 0.1 ± 0.2 from an O beside a vacancy. Beside a charged defect that was alone, with no free carriers, the shifts would be roughly 0.2 eV higher for each positive charge and lower for each negative one, which can be 100% of them, and that isn't added. The few drawn atoms leave the zero of the shifts with a hole unsure by about 0.04 eV, or 8% of a shift of 0.5 eV. In five defects' cells, a cutoff of 600 eV or four k-points moved r²SCAN's shifts by at most 0.01 eV, or 2% of their mean size. Between gases, such shifts were within about 5% of those of PySCF with all electrons, though each metal had only two or three gases. No larger cell was tried, and no second code has repeated a film.", "lab_check": "Against hydroxyls' measured O 1s shifts in eight crystalline hydroxides and oxyhydroxides, r²SCAN's were 14% (0.16 eV) off on average, mostly too small, which passes our bar of 25%. LAK's and HSE06's were 12% off. In amorphous InGaZnO₄, ZnGa₂O₄ and ZnAl₂O₄, seven separations of O 1s from a metal's line, less the same in that metal's own oxide, were 92% (0.23 eV) off in r²SCAN, which misses that bar, though the sources themselves scatter by 0.1 to 0.3 eV. The shifts of metal–metal bonds in GaSe and InSe had the right sign and were 33% too small, but are too few for a test. No shift at a vacancy or a hydride was checked.", "series": "XPS shifts: added H atoms in amorphous InGaZnO₄ of low density (5.24 g/cm³)", "cell": {"name": "cell 3, site 156", "atoms_with_no_defect": "In24 Ga24 Zn24 O96", "side_Å": 13.47, "film's_density_g/cm³": 5.24}, "charge": "−1", "hydrogen_is": "a hydroxyl", "atoms_within_4_Å_of_the_defect_or_described_below,_by_their_numbers_in_this_cell,_xyz_in_Å": "H 168: 0.00 0.00 0.00; O 156: 0.93 0.31 0.12; O 76: -1.76 -0.34 -0.25; Ga 31: 1.96 -0.67 -1.06; Zn 61: 1.27 1.19 1.93; Ga 27: -2.26 1.40 0.30; Ga 33: -2.14 -2.04 0.39; O 120: -1.34 2.54 -0.82; O 127: 1.62 -2.47 -0.72; O 73: 1.68 -0.91 -2.86; O 112: -1.20 -2.84 1.73; O 150: 1.44 -2.23 2.41; In 2: -2.80 -0.18 -2.27; O 152: 3.19 1.69 1.12; O 103: -2.73 1.83 1.95; O 167: -1.45 -1.53 -3.23; Ga 45: 1.91 -3.22 0.90; O 139: -1.71 -3.40 -0.84; O 92: 3.73 -0.21 -1.35; In 19: -1.03 2.10 3.23", "about_this_form": ["Its H is bonded as at charge +1, and metals nearby trap the two further electrons. Except in Ga-rich films with no In, such forms nearly always lie over their site's form at +1 in HSE06, even with the Fermi level at the conduction edge."], "atoms": [{"line": "O 1s of atom 156", "is": "a hydroxyl's O", "neighbours_(and_how_many_O_each_metal_has)": "Ga at 1.85 Å (4 O), Zn at 2.04 Å (3 O); H at 0.984 Å", "from_the_defect_Å": 0.98, "in_the_perfect_film": "Ga at 1.80 Å (4 O), Ga at 1.87 Å (4 O), Zn at 1.95 Å (4 O)", "moved_from_there_Å": 0.31, "initial-state_shift_in_r²SCAN_eV": 0.87, "of_which_the_change_from_the_perfect_film_eV": 0.74, "shift_with_the_hole_eV": {"r²SCAN": 1.52, "LAK": 1.61, "HSE06": 1.55}}, {"line": "In 3d of atom 19", "is": "a metal with a share of the trapped electrons", "neighbours": "O at 2.14, 2.22 and 2.27 Å; nearest metal Zn at 2.80 Å", "from_the_defect_Å": 3.99, "in_the_perfect_film": "O at 1.99, 2.11, 2.12 and 2.14 Å; nearest metal In at 3.11 Å", "moved_from_there_Å": 0.4, "s_electrons_gained_in_r²SCAN": 0.15, "initial-state_shift_in_r²SCAN_eV": 0.24, "of_which_the_change_from_the_perfect_film_eV": -0.88, "shift_with_the_hole_eV": {"r²SCAN": -0.23, "LAK": -0.21, "HSE06": -0.23}}], "other_atoms_within_4_Å": {"columns": "the atom (and its neighbours), its distance from the defect in Å, its initial-state shift in r²SCAN, and the change in that from the perfect film, in eV", "rows": ["O 76 (InGa2) 1.81 0.72 0.42", "Ga 31 (4 O) 2.33 0.17 0.31", "Zn 61 (3 O, was 4 O) 2.60 0.69 0.48", "Ga 27 (4 O) 2.67 0.03 -0.10", "Ga 33 (4 O) 2.99 0.06 0.23", "O 120 (In2Ga) 2.99 -0.23 -0.06", "O 127 (InGa2) 3.04 0.10 0.06", "O 73 (In2GaZn) 3.44 -0.16 0.05", "O 112 (Ga2Zn) 3.53 -0.28 0.09", "O 150 (InGa2) 3.59 0.11 -0.06", "In 2 (6 O) 3.61 0.49 0.45", "O 152 (InGaZn2) 3.78 -0.13 -0.10", "O 103 (InGaZn) 3.82 -0.45 -1.08", "O 167 (In3Zn) 3.85 0.10 0.16", "Ga 45 (4 O) 3.85 0.04 0.03", "O 139 (In2GaZn) 3.90 -0.18 0.07", "O 92 (InGaZn) 3.97 0.12 0.12"]}, "initial-state_shifts_in_r²SCAN_of_the_cell's_95_O_other_than_a_hydroxyl's": {"mean_change_from_the_perfect_film_of_the_11_within_4_Å_eV": -0.03, "greatest_eV": {"here": 0.82, "at_the_same_sites_in_the_perfect_film": 1.15}, "number_over_+0.8_eV": {"here": 1, "at_the_same_sites_in_the_perfect_film": 4}}, "rough_addition_to_the_shifts_beside_the_defect_if_it_were_alone,_with_no_background_or_free_carriers,_as_a_point_charge_in_the_film's_calculated_static_permittivity_eV": -0.25, "mean_seconds_for_one_hole_on_16_vCPUs,_with_the_last_two_starting_from_r²SCAN's_orbitals": {"the start in PBEsol": 300, "r²SCAN": 462, "LAK": 428, "HSE06": 2478}, "run_times": ["r²SCAN ground state, with core levels and field gradients, in VASP, 2 runs (168 to 169 atoms): 836 to 925 s each on 16 vCPUs (AMD EPYC, Intel Xeon).", "single points with a core hole in r²SCAN, then LAK, then HSE06, in VASP, 2 runs (169 atoms): 3,042 to 4,296 s each on 16 vCPUs (AMD EPYC).", "LAK ground state, with core levels and field gradients, in VASP (169 atoms): 527 s on 16 vCPUs (Intel Xeon).", "HSE06 ground state, with core levels and field gradients, in VASP (169 atoms): 2,914 s on 16 vCPUs (AMD EPYC)."]}